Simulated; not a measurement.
{"formula": "Zr4TiFe5", "space_group": "P4/mmm", "property": "optical response and colour of a metal", "method": {"name": "r²SCAN", "program": "dft", "known_error": "In our tests on 21 metals, its reflectance near 633 nm missed the measured one by 4 percentage points in the median, but by 19 to 28 in copper, TiN and AuAl₂, and in an earlier test by 38 in VN."}, "notes": ["The spectrum is that of independent particles, without local fields or spin–orbit coupling. The free electrons' damping isn't calculated, but taken as 0.1 eV. The transitions between bands are smeared by 0.1 eV, and their lifetimes, which would smooth peaks and dips, are left out.", "A reflectance is a flat surface's at normal incidence, and the colour is that of its mirror reflection in daylight. They and ε are means over polarisations. The film is free-standing and has that mean ε, and the sunlight is AM1.5G. The sphere is far smaller than the wavelength, and a value for a range is a mean over photon energy.", "These are the figures of the magnetic order that is given, and can change much with that order. The plasma energy and colour can be far off if the moments are false.", "The lowest plasmon is taken as the first energy at which ε₁ rises through zero with an ε₂ under 2, or under 5 if that zero is sharp. The strongest peak of energy loss can lie far higher. Over 8 eV ε₁ often grazes zero, so the plasmon can be many eV wide, and another zero could have counted. Its energy hasn't been tested against measurement.", "The remaining notes are on the crystal's structure and ground state.", "r²SCAN puts the magnetic metals Cr, Fe and Co too low in energy beside many of their compounds, so one that has been made can seem unstable, most of all where that element is among its competing phases.", "r²SCAN can give a metal moments that are too large, or that the real one lacks, and can choose the wrong order."], "structure": {"cell": {"a": 3.188, "c": 15.867}, "sites": [["Zr", "2g", 0, 0, 0.1953], ["Zr", "2g", 0, 0, 0.3982], ["Ti", "1a", 0, 0, 0], ["Fe", "1d", 0.5, 0.5, 0.5], ["Fe", "2h", 0.5, 0.5, 0.089], ["Fe", "2h", 0.5, 0.5, 0.2955]], "relaxed_in": "r²SCAN", "starting_structure": "a calculated one from the Alexandria database"}, "values": {"unscreened_plasma_energy_of_free_electrons_eV": 5.21, "least_unscreened_plasma_energy_over_polarisations_eV": 4.44, "polarisation_of_plasmon_and_onset": "across c", "lowest_plasmon_eV": 17.71, "interband_onset_eV": null, "reflectance_percent": {"450 nm": 49, "550 nm": 50, "633 nm": 49, "650 nm": 50}, "permittivity_at_633_nm": {"ε1": 2.9, "ε2": 18}, "interband_ε2": {"0.5 eV": 42, "0.75 eV": 18, "1 eV": 18, "1.25 eV": 19, "1.5 eV": 20, "2 eV": 18, "3 eV": 17, "5 eV": 11}, "colour_CIELAB": {"L*": 76, "a*": -1, "b*": 0, "C*": 1}, "sunlight_absorbed_by_an_opaque_piece_percent": 43, "daylight_through_a_10_nm_film_percent": 24, "width_of_hyperbolic_range_eV": 0.0, "absorption_of_a_small_sphere_in_water_um2_per_um3": {"400 to 700 nm": 13, "700 to 1350 nm": 6.7}, "mean_interband_ε2_from_800_to_2500_nm": 21}, "ground_state": {"method": "r²SCAN", "program": "dft", "energy_above_hull_meV_per_atom": 121, "magnetic_order": "ferrimagnetic"}, "notes_on_the_results": {"notes": ["The free electrons' plasma energy is 5.21 eV (5.6 across c and 4.4 along c). The plasmon is given for light polarised across c, where the crystal conducts best. That polarisation's ε₁ first rises through zero at 1.39 eV, but with an ε₂ of 21 that is too damped to count as a plasmon. The lowest zero that is sharp, or has little loss, is the plasmon at 17.71 eV.", "For light polarised across c, the ε₂ of the transitions between bands is already over 1 at 0.3 eV, the lowest energy that is looked at, so no onset is given. A clear window, in which it stays under 1 just above the plasmon, is looked for only where the plasmon lies under 5 eV.", "The absorption of a small sphere of it in water has no strong, clear peak between 0.5 and 5 eV, but rises to 46 μm² per μm³ by 5 eV. The sphere's plasmon needs ε₁ near −3.5 and a small ε₂.", "From 1.39 eV to 1.56 eV, ε₁ is negative for one polarisation and positive for another, and that is the widest of several such stretches. But to count as hyperbolic it has to be larger in size than ε₂ in both, and no such range is 0.05 eV wide. Within that stretch it comes nearest at 1.47 eV, where ε is 0.58 + 21i across c and −0.67 + 20i along c."]}, "run_times": {"this_property": ["r²SCAN single point with independent-particle optics (10 atoms, 512 k-points, 128-point k-mesh for the optics, 176 bands, k·p interpolation between the k-points, spin-polarised): 3.3 min on 4 vCPUs (AMD EPYC)."]}}